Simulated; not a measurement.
{"formula": "Pb3ZrTi2O9", "space_group": "Pmm2", "property": "Pockels effect", "method": {"name": "r²SCAN perturbation theory for χ⁽²⁾, the Raman tensors, the Born charges and the vibrations at Γ, in a clamped cell at 0 K and at low optical frequency", "program": "The DFT code, with our own scripts for combining those by Veithen, Gonze and Ghosez's formula", "known_error": "In our tests on ten bulk crystals with gaps over 1.5 eV in r²SCAN, a main entry was typically 16% from the measured one and 0.6 to 1.3 times it, but three or four times off against films of AlN and GaN, and other entries were rougher."}, "notes": ["r is in Voigt's notation, with x, y and z along a, b and c. Symmetry gives the entries that aren't listed, and all change sign in the inverted crystal.", "Each largest value is over all polarisations of the light and directions of the field. The field's sense, which isn't given, is the one that makes r positive, and its parts' signs follow that.", "A field E changes the refractive index n by −n³rE/2.", "Where a cation has a lone pair, as Pb, Bi and Sn can, r²SCAN can greatly overstate the polar distortion, as it did in PbTiO₃ and Sn₂P₂S₆.", "The values leave out spin–orbit coupling.", "The remaining notes are on the crystal's structure and ground state.", "The gap in r²SCAN is typically 20 to 30% too narrow, by our tests."], "structure": {"cell": {"a": 3.965, "b": 11.792, "c": 4.367}, "sites": [["Pb", "1a", 0, 0, 0], ["Pb", "2g", 0, 0.3251, 0.0011], ["Zr", "1d", 0.5, 0.5, 0.5586], ["Ti", "2h", 0.5, 0.1622, 0.5511], ["O", "1b", 0, 0.5, 0.6613], ["O", "1c", 0.5, 0, 0.6529], ["O", "1d", 0.5, 0.5, 0.1114], ["O", "2g", 0, 0.1625, 0.6438], ["O", "2h", 0.5, 0.163, 0.1517], ["O", "2h", 0.5, 0.3231, 0.6486]], "relaxed_in": "r²SCAN", "starting_structure": "a calculated one from the Materials Project"}, "values": {"largest_r_pm_per_V": 35.4, "largest_n3r_pm_per_V": 491, "largest_n3r_over_the_permittivity_along_the_field_pm_per_V": 7.82, "of_the_largest_r": {"light_polarised": "at θ = 45° from z and φ = 0° from x", "field": "at θ = 81° from z and φ = 0° from x", "electrons_part_pm_per_V": 1.91, "ions_part_pm_per_V": 33.5, "clamped_permittivity_along_the_field": 129.0, "vibrations_that_give_most": [{"frequency_cm-1": 68, "part_pm_per_V": 18.5, "kinetic_energy": "42% on O, 34% on Pb and 23% on Zr"}, {"frequency_cm-1": 178, "part_pm_per_V": 10.8, "kinetic_energy": "52% on O, 36% on Ti and 11% on Zr"}]}, "of_the_largest_n3r_over_the_permittivity": {"light_polarised": "at θ = 52° from z and φ = 0° from x", "field": "at θ = 15° from z and φ = 0° from x", "refractive_index": 2.41, "r_pm_per_V": 14.3, "electrons_part_pm_per_V": 1.43, "ions_part_pm_per_V": 12.9, "clamped_permittivity_along_the_field": 25.7, "vibrations_that_give_most": [{"frequency_cm-1": 68, "part_pm_per_V": 4.64, "kinetic_energy": "42% on O, 34% on Pb and 23% on Zr"}, {"frequency_cm-1": 178, "part_pm_per_V": 2.7, "kinetic_energy": "52% on O, 36% on Ti and 11% on Zr"}]}, "r_pm_per_V": {"r51": -34.9, "r42": -21.4, "r13": -7.27, "r23": -7.12, "r33": -3.56}, "electrons_parts_pm_per_V": {"r51": -1.81, "r42": -1.64, "r13": -1.72, "r23": -1.55, "r33": 0.14}, "ions_parts_pm_per_V": {"r51": -33.1, "r42": -19.7, "r13": -5.55, "r23": -5.58, "r33": -3.7}, "refractive_indices_for_light_polarised": {"along a": 2.433, "along b": 2.442, "along c": 2.373}}, "ground_state": {"method": "r²SCAN", "program": "dft", "energy_above_hull_meV_per_atom": 23, "magnetic_order": "none"}, "notes_on_the_results": {"notes": ["The electrons' response keeps r²SCAN's own gap, which is about 2.5 eV on its k-mesh, though a mesh can miss the band edges. The cell is clamped, as above its acoustic resonances, so the part that a piezoelectric strain adds is left out.", "The product n³r is largest for about the same light and field as r."]}, "run_times": {"this_property": ["r²SCAN DFPT Raman tensors and χ⁽²⁾ with their ground state (15 atoms, 72 k-points, further k-points of its own for the field's response): 90 s on 16 vCPUs (AMD EPYC).", "r²SCAN DFPT Γ-point phonons, permittivity and Born charges with their ground state (15 atoms, 72 k-points, further k-points of its own for the field's response): 53 s on 16 vCPUs (AMD EPYC).", "r²SCAN DFPT Γ-point phonons with their ground state (15 atoms, 288 k-points): 2.2 min on 16 vCPUs (AMD EPYC).", "Together these used 73 vCPU-minutes."]}}